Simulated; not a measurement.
{"formula": "Cu3SbSe3", "space_group": "Pnma", "property": "the gap's shift by zero-point motion and by warming, and its slope", "method": {"name": "the gap with temperature, starting from the crystal as relaxed in r²SCAN", "program": "VASP 6.6.1; our DFT code; the learned potential PET-OMAD; the learned potential PET-MAD", "settings": {"functional": "r2SCAN"}, "run_in": "r²SCAN", "by_quantity": ["band gap: r²SCAN's gap plus its shift to 300 K, by r²SCAN's harmonic phonons, and in part a learned potential's expansion of a structure that it relaxed and DFT didn't", "slope of the gap with temperature, zero-point shift of the gap: r²SCAN's harmonic phonons, and in part a learned potential's expansion of a structure that it relaxed and DFT didn't"], "in_general": "Second-order perturbation theory (Allen, Heine and Cardona, non-adiabatic) shifts the ground state's band edges by PBEsol's or r²SCAN's harmonic phonons, corrected for long polar waves. Thermal expansion comes from a learned potential, which relaxes the crystal itself, and its effect from the ground state's method. Anharmonicity, spin–orbit coupling and excitons are omitted. PBE's zero-point shifts mostly lie within 25% of measured ones (Miglio and others, 2020), and slopes are usually too gentle. A run that names no functional takes r²SCAN where the tool allows that for the crystal, and otherwise PBEsol. In our tests on 15 crystals, r²SCAN's zero-point shifts were 40% over measured ones at the median. PBEsol's shifts are ABINIT's or Quantum ESPRESSO 7.5's, with our own pseudopotentials. r²SCAN's are VASP's, from displaced supercells. Our scripts join the sums and work out α, the expansion, supercells' force constants and, outside ABINIT, the longest waves."}, "values": {"zero-point_shift_of_the_gap_with_r²SCAN's_phonons_in_meV": -31, "shift_of_the_gap_at_300_K_from_the_static_crystal's_with_r²SCAN's_phonons_in_meV": -100, "change_of_the_gap_with_temperature_near_300_K_with_r²SCAN's_phonons_in_meV/K": -0.288, "change_of_the_gap_with_temperature_near_300_K_at_a_fixed_lattice_with_r²SCAN's_phonons_in_meV/K": -0.3, "zero-point_shift_of_the_gap_at_a_fixed_lattice_with_r²SCAN's_phonons_in_meV": -41, "shift_of_the_gap_at_300_K_at_a_fixed_lattice_with_r²SCAN's_phonons_in_meV": -109, "band_gap_at_300_K_with_r²SCAN's_phonons_in_eV": 0.63, "Fröhlich_coupling_α_of_the_more_strongly_coupled_carrier_with_r²SCAN's_phonons": 0.7}, "structure": {"cell": {"a": 8.017, "b": 10.604, "c": 6.829}, "sites": [["Cu", "4c", 0.209, 0.25, 0.0532], ["Cu", "8d", 0.1034, 0.0508, 0.2269], ["Sb", "4c", 0.2472, 0.25, 0.6165], ["Se", "4c", 0.0089, 0.25, 0.3555], ["Se", "8d", 0.1576, 0.0598, 0.8449]], "relaxed_in": "r²SCAN", "starting_structure": "a measured one from the Crystallography Open Database"}, "notes_on_the_results": {"notes": ["The gap with temperature, by the non-adiabatic theory of Allen, Heine and Cardona in VASP, with r²SCAN's electrons and harmonic phonons in the ground state's own cell. Relaxed again in this calculation, the atoms move by up to 0.01 Å. Between the ground state's band edges this calculation has a gap of 0.72 eV.", "At a fixed lattice, zero-point motion moves the valence edge (at Γ) by +6 meV and the conduction edge (at the zone-boundary point k = (0, 0.5, 0.5)) by −35, and so the gap by −41. At 300 K these are −6, −115 and −109 meV.", "For comparison, the long-range field of polar phonons alone would bind a hole by 8 meV (α = 0.51, with ⟨√m⟩² = 0.62 electron masses), and an electron by 11 meV (α = 0.69, with ⟨√m⟩² = 1.2 electron masses). That is Fröhlich's αħω, with ε∞ = 12.1, ε₀ = 16.5 and a mean polar phonon of 15 meV. The Born charges and ε∞ are by perturbation theory in our DFT code, with r²SCAN.", "The phonons' mean energy is 15 meV. The atoms' root mean square displacements along one axis at 0 and 300 K are, in pm: Cu 5.8 and 16.1; Se 4.5 and 11.6; Sb 4.4 and 12.5.", "The thermal expansion is by the quasi-harmonic approximation to first order, in the learned potential PET-OMAD, on a structure that the potential relaxed and DFT didn't. Put on the ground state's own cell, it changes the volume by +0.51% at 0 K and +1.55% at 300 K, by which temperature it has changed a by −0.14%, b by +0.25% and c by +1.45%. In r²SCAN that moves the gap by +10 and +9 meV, with a slope of +0.012 meV/K near 300 K. A second learned potential, PET-MAD, gives its own expansion, likewise of a structure that it relaxed, by which the gap in r²SCAN moves by +10 and +24 meV, with a slope of +0.070 meV/K. Such potentials' expansions are typically 10 to 20% off measurement, and they often err on which axis expands more.", "In all, the gap lies −31 meV from the static crystal's at 0 K, and −100 meV at 300 K. Near 300 K it changes by −0.288 meV/K: −0.300 by vibrations and +0.012 by expansion. With r²SCAN's static gap of 0.73 eV, that leaves 0.63 eV at 300 K.", "The phonons were calculated in one supercell, of 56 atoms and with one wave vector for its electrons, and interpolated to a mesh of 10×8×12, with a correction for longer polar waves. Halving that mesh moves the shifts at 0 and 300 K by 8 and 4 meV, and the slope by 0.05 meV/K. Another valley lies close to the conduction edge, and may shift differently. Spin–orbit coupling is left out, which with Sb can change an edge and its shift."], "on_the_method": {"caveats": ["A second learned potential, PET-MAD, gives its own expansion, likewise of a structure that it relaxed, by which the gap in r²SCAN moves by +10 and +24 meV, with a slope of +0.070 meV/K. Such potentials' expansions are typically 10 to 20% off measurement, and they often err on which axis expands more."]}}, "run_times": {"this_calculation": ["Our DFT code, r²SCAN single point, 8 runs (28 atoms): from 13 s (54 k-points) to 35 s (72 k-points) on 16 vCPUs, summing to 2.9 min.", "Our DFT code, r²SCAN DFPT permittivity and Born charges with their ground state (28 atoms, 54 k-points, further k-points of its own for the field's response): 4.5 min on 16 vCPUs (AMD EPYC).", "The learned potential PET-OMAD, relaxation, and quasi-harmonic phonons in supercells (28-atom unit cell): 6.5 min on 4 vCPUs (Intel Xeon).", "Our DFT code, r²SCAN single point with band energies, 10 runs (28 atoms, 54 k-points): from 16 s (bands at 1 k-point) to 97 s (bands at 35 k-points) on 16 vCPUs, summing to 6.5 min.", "The learned potential PET-MAD, relaxation, and quasi-harmonic phonons in supercells (28-atom unit cell): 7.3 min on 4 vCPUs (Intel Xeon)."]}}